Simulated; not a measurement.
{"series": "dissociative adsorption, as the crystal changes (reaction: SiH₂Cl₂(g) → SiHCl₂* + H*; face: (110); cover of the other sites: H; site: two bonded surface atoms)", "what_changes": "the crystal", "about": "These values are gathered from the members' own records, and the series may have further members that aren't given here. A pair of members is compared in the methods that have both. The methods disagree on it if two put it in opposite orders, each by more than any stated margin, and it's otherwise too close to tell if one is within that margin. Signs are counted likewise. A percentage is null where the mean size is within the margin. Agreement between methods doesn't show that they're right.", "quantities": [{"quantity": "the barrier from the lowest earlier minimum on the surface to the saddle, in eV", "methods_and_checks": ["Plane-wave PAW DFT on slabs in the DFT code, with no zero-point terms. A learned potential proposed the structures, r²SCAN+rVV10 converged them, and any other method is a single point on those. This sort of step missed our check against measurements. Against 3 measured activation energies of hydrides' and HCl's sticking on Si(001) and Ge(001), with zero-point terms added and the lowest of our mechanisms for each, r²SCAN+rVV10 was off by 0.33 eV on average (98% of their mean size), and too low in each. On the same structures the error was 0.26 eV (77%) in HSE06-D3(BJ), 0.21 eV (62%) in rev-vdW-DF2, 0.19 eV (57%) in RPBE. An apparent activation energy of sticking is only a rough measure of the saddle's energy from the gas. RPBE has no dispersion term, so can put a state that dispersion binds, as it does a large adsorbed molecule, far too high. The methods' agreement is therefore also counted without it. A value “on a cluster” is a hybrid's on the slab, corrected to the named method on a cluster that is cut from it, and so isn't independent of that hybrid's."], "members": [{"member": "Ge, at two bonded surface atoms (bare Ge and bare Ge)", "r²SCAN+rVV10": 0.72, "HSE06-D3(BJ)": 0.8, "rev-vdW-DF2": 0.89, "RPBE": 0.86, "ωB97M-V on a cluster": 0.96}, {"member": "Si, at two bonded surface atoms (bare Si and bare Si)", "r²SCAN+rVV10": 0.27, "CCSD(T) on a cluster": 0.42, "HSE06-D3(BJ)": 0.31, "rev-vdW-DF2": 0.35, "RPBE": 0.36, "ωB97M-V on a cluster": 0.4}], "agreement": {"margin": 0.03, "all methods but RPBE and ωB97M-V on a cluster and CCSD(T) on a cluster": {"on_each_member's_sign": {"agree": 2, "disagree": 0}, "on_each_pair's_order": {"agree": 1, "disagree": 0}}, "all methods": {"on_each_member's_sign": {"agree": 2, "disagree": 0}, "on_each_pair's_order": {"agree": 1, "disagree": 0}}, "HSE06-D3(BJ) against r²SCAN+rVV10": {"on_each_member's_sign": {"agree": 2, "disagree": 0}, "on_each_pair's_order": {"agree": 1, "disagree": 0}, "mean_difference": 0.06, "mean_absolute_difference_as_percent_of_the_mean_size": 12.1, "mean_absolute_difference_in_changes_between_members_as_percent_of_their_mean_size": 8.9}, "rev-vdW-DF2 against r²SCAN+rVV10": {"on_each_member's_sign": {"agree": 2, "disagree": 0}, "on_each_pair's_order": {"agree": 1, "disagree": 0}, "mean_difference": 0.125, "mean_absolute_difference_as_percent_of_the_mean_size": 25.3, "mean_absolute_difference_in_changes_between_members_as_percent_of_their_mean_size": 20.0}, "RPBE against r²SCAN+rVV10": {"on_each_member's_sign": {"agree": 2, "disagree": 0}, "on_each_pair's_order": {"agree": 1, "disagree": 0}, "mean_difference": 0.115, "mean_absolute_difference_as_percent_of_the_mean_size": 23.2, "mean_absolute_difference_in_changes_between_members_as_percent_of_their_mean_size": 11.1}, "ωB97M-V on a cluster against r²SCAN+rVV10": {"on_each_member's_sign": {"agree": 2, "disagree": 0}, "on_each_pair's_order": {"agree": 1, "disagree": 0}, "mean_difference": 0.185, "mean_absolute_difference_as_percent_of_the_mean_size": 37.4, "mean_absolute_difference_in_changes_between_members_as_percent_of_their_mean_size": 24.4}}}, {"quantity": "the largest rise on the whole way from the reactants to the products, any desorption included, in eV", "methods_and_checks": ["Plane-wave PAW DFT on slabs in the DFT code, with no zero-point terms. A learned potential proposed the structures, r²SCAN+rVV10 converged them, and any other method is a single point on those. This sort of step missed our check against measurements. Against 3 measured activation energies of hydrides' and HCl's sticking on Si(001) and Ge(001), with zero-point terms added and the lowest of our mechanisms for each, r²SCAN+rVV10 was off by 0.33 eV on average (98% of their mean size), and too low in each. On the same structures the error was 0.26 eV (77%) in HSE06-D3(BJ), 0.21 eV (62%) in rev-vdW-DF2, 0.19 eV (57%) in RPBE. An apparent activation energy of sticking is only a rough measure of the saddle's energy from the gas. RPBE has no dispersion term, so can put a state that dispersion binds, as it does a large adsorbed molecule, far too high. The methods' agreement is therefore also counted without it. A value “on a cluster” is a hybrid's on the slab, corrected to the named method on a cluster that is cut from it, and so isn't independent of that hybrid's."], "members": [{"member": "Ge, at two bonded surface atoms (bare Ge and bare Ge)", "r²SCAN+rVV10": 0.72, "HSE06-D3(BJ)": 0.8, "rev-vdW-DF2": 0.89, "RPBE": 1.11, "ωB97M-V on a cluster": 0.96}, {"member": "Si, at two bonded surface atoms (bare Si and bare Si)", "r²SCAN+rVV10": 0.27, "CCSD(T) on a cluster": 0.42, "HSE06-D3(BJ)": 0.31, "rev-vdW-DF2": 0.35, "RPBE": 0.6, "ωB97M-V on a cluster": 0.4}], "agreement": {"margin": 0.03, "all methods but RPBE and ωB97M-V on a cluster and CCSD(T) on a cluster": {"on_each_member's_sign": {"agree": 2, "disagree": 0}, "on_each_pair's_order": {"agree": 1, "disagree": 0}}, "all methods": {"on_each_member's_sign": {"agree": 2, "disagree": 0}, "on_each_pair's_order": {"agree": 1, "disagree": 0}}, "HSE06-D3(BJ) against r²SCAN+rVV10": {"on_each_member's_sign": {"agree": 2, "disagree": 0}, "on_each_pair's_order": {"agree": 1, "disagree": 0}, "mean_difference": 0.06, "mean_absolute_difference_as_percent_of_the_mean_size": 12.1, "mean_absolute_difference_in_changes_between_members_as_percent_of_their_mean_size": 8.9}, "rev-vdW-DF2 against r²SCAN+rVV10": {"on_each_member's_sign": {"agree": 2, "disagree": 0}, "on_each_pair's_order": {"agree": 1, "disagree": 0}, "mean_difference": 0.125, "mean_absolute_difference_as_percent_of_the_mean_size": 25.3, "mean_absolute_difference_in_changes_between_members_as_percent_of_their_mean_size": 20.0}, "RPBE against r²SCAN+rVV10": {"on_each_member's_sign": {"agree": 2, "disagree": 0}, "on_each_pair's_order": {"agree": 1, "disagree": 0}, "mean_difference": 0.36, "mean_absolute_difference_as_percent_of_the_mean_size": 72.7, "mean_absolute_difference_in_changes_between_members_as_percent_of_their_mean_size": 13.3}, "ωB97M-V on a cluster against r²SCAN+rVV10": {"on_each_member's_sign": {"agree": 2, "disagree": 0}, "on_each_pair's_order": {"agree": 1, "disagree": 0}, "mean_difference": 0.185, "mean_absolute_difference_as_percent_of_the_mean_size": 37.4, "mean_absolute_difference_in_changes_between_members_as_percent_of_their_mean_size": 24.4}}}, {"quantity": "the saddle's energy from the gas, in eV", "methods_and_checks": ["Plane-wave PAW DFT on slabs in the DFT code, with no zero-point terms. A learned potential proposed the structures, r²SCAN+rVV10 converged them, and any other method is a single point on those. This sort of step missed our check against measurements. Against 3 measured activation energies of hydrides' and HCl's sticking on Si(001) and Ge(001), with zero-point terms added and the lowest of our mechanisms for each, r²SCAN+rVV10 was off by 0.33 eV on average (98% of their mean size), and too low in each. On the same structures the error was 0.26 eV (77%) in HSE06-D3(BJ), 0.21 eV (62%) in rev-vdW-DF2, 0.19 eV (57%) in RPBE. An apparent activation energy of sticking is only a rough measure of the saddle's energy from the gas. RPBE has no dispersion term, so can put a state that dispersion binds, as it does a large adsorbed molecule, far too high. The methods' agreement is therefore also counted without it. A value “on a cluster” is a hybrid's on the slab, corrected to the named method on a cluster that is cut from it, and so isn't independent of that hybrid's."], "members": [{"member": "Ge, at two bonded surface atoms (bare Ge and bare Ge)", "r²SCAN+rVV10": 0.34, "HSE06-D3(BJ)": 0.25, "rev-vdW-DF2": 0.55, "RPBE": 1.11, "ωB97M-V on a cluster": 0.47}, {"member": "Si, at two bonded surface atoms (bare Si and bare Si)", "r²SCAN+rVV10": -0.13, "CCSD(T) on a cluster": 0.02, "HSE06-D3(BJ)": -0.26, "rev-vdW-DF2": -0.04, "RPBE": 0.6, "ωB97M-V on a cluster": -0.07}], "agreement": {"margin": 0.03, "all methods but RPBE and ωB97M-V on a cluster and CCSD(T) on a cluster": {"on_each_member's_sign": {"agree": 2, "disagree": 0}, "on_each_pair's_order": {"agree": 1, "disagree": 0}}, "all methods": {"on_each_member's_sign": {"agree": 1, "disagree": 1}, "on_each_pair's_order": {"agree": 1, "disagree": 0}}, "HSE06-D3(BJ) against r²SCAN+rVV10": {"on_each_member's_sign": {"agree": 2, "disagree": 0}, "on_each_pair's_order": {"agree": 1, "disagree": 0}, "mean_difference": -0.11, "mean_absolute_difference_as_percent_of_the_mean_size": 46.8, "mean_absolute_difference_in_changes_between_members_as_percent_of_their_mean_size": 8.5}, "rev-vdW-DF2 against r²SCAN+rVV10": {"on_each_member's_sign": {"agree": 2, "disagree": 0}, "on_each_pair's_order": {"agree": 1, "disagree": 0}, "mean_difference": 0.15, "mean_absolute_difference_as_percent_of_the_mean_size": 63.8, "mean_absolute_difference_in_changes_between_members_as_percent_of_their_mean_size": 25.5}, "RPBE against r²SCAN+rVV10": {"on_each_member's_sign": {"agree": 1, "disagree": 1}, "on_each_pair's_order": {"agree": 1, "disagree": 0}, "mean_difference": 0.75, "mean_absolute_difference_as_percent_of_the_mean_size": 319.1, "mean_absolute_difference_in_changes_between_members_as_percent_of_their_mean_size": 8.5}, "ωB97M-V on a cluster against r²SCAN+rVV10": {"on_each_member's_sign": {"agree": 2, "disagree": 0}, "on_each_pair's_order": {"agree": 1, "disagree": 0}, "mean_difference": 0.095, "mean_absolute_difference_as_percent_of_the_mean_size": 40.4, "mean_absolute_difference_in_changes_between_members_as_percent_of_their_mean_size": 14.9}}}, {"quantity": "the adsorption energy, in eV", "methods_and_checks": ["Plane-wave PAW DFT on slabs in the DFT code, with no zero-point terms. A learned potential proposed the structures, r²SCAN+rVV10 converged them, and any other method is a single point on those. This sort of step missed our check against measurements. Against 3 measured activation energies of hydrides' and HCl's sticking on Si(001) and Ge(001), with zero-point terms added and the lowest of our mechanisms for each, r²SCAN+rVV10 was off by 0.33 eV on average (98% of their mean size), and too low in each. On the same structures the error was 0.26 eV (77%) in HSE06-D3(BJ), 0.21 eV (62%) in rev-vdW-DF2, 0.19 eV (57%) in RPBE. An apparent activation energy of sticking is only a rough measure of the saddle's energy from the gas. RPBE has no dispersion term, so can put a state that dispersion binds, as it does a large adsorbed molecule, far too high. The methods' agreement is therefore also counted without it. A value “on a cluster” is a hybrid's on the slab, corrected to the named method on a cluster that is cut from it, and so isn't independent of that hybrid's."], "members": [{"member": "Ge, at two bonded surface atoms (bare Ge and bare Ge)", "r²SCAN+rVV10": -0.38, "HSE06-D3(BJ)": -0.55, "rev-vdW-DF2": -0.34, "RPBE": 0.25, "ωB97M-V on a cluster": -0.48}, {"member": "Si, at two bonded surface atoms (bare Si and bare Si)", "r²SCAN+rVV10": -0.4, "CCSD(T) on a cluster": -0.4, "HSE06-D3(BJ)": -0.57, "rev-vdW-DF2": -0.39, "RPBE": 0.24, "ωB97M-V on a cluster": -0.47}], "agreement": {"margin": 0.03, "all methods but RPBE and ωB97M-V on a cluster and CCSD(T) on a cluster": {"on_each_member's_sign": {"agree": 2, "disagree": 0}, "on_each_pair's_order": {"agree": 0, "disagree": 0, "too_close_to_tell": 1}}, "all methods": {"on_each_member's_sign": {"agree": 0, "disagree": 2}, "on_each_pair's_order": {"agree": 0, "disagree": 0, "too_close_to_tell": 1}}, "HSE06-D3(BJ) against r²SCAN+rVV10": {"on_each_member's_sign": {"agree": 2, "disagree": 0}, "on_each_pair's_order": {"agree": 0, "disagree": 0, "too_close_to_tell": 1}, "mean_difference": -0.17, "mean_absolute_difference_as_percent_of_the_mean_size": 43.6, "mean_absolute_difference_in_changes_between_members_as_percent_of_their_mean_size": null}, "rev-vdW-DF2 against r²SCAN+rVV10": {"on_each_member's_sign": {"agree": 2, "disagree": 0}, "on_each_pair's_order": {"agree": 0, "disagree": 0, "too_close_to_tell": 1}, "mean_difference": 0.025, "mean_absolute_difference_as_percent_of_the_mean_size": 6.4, "mean_absolute_difference_in_changes_between_members_as_percent_of_their_mean_size": null}, "RPBE against r²SCAN+rVV10": {"on_each_member's_sign": {"agree": 0, "disagree": 2}, "on_each_pair's_order": {"agree": 0, "disagree": 0, "too_close_to_tell": 1}, "mean_difference": 0.635, "mean_absolute_difference_as_percent_of_the_mean_size": 162.8, "mean_absolute_difference_in_changes_between_members_as_percent_of_their_mean_size": null}, "ωB97M-V on a cluster against r²SCAN+rVV10": {"on_each_member's_sign": {"agree": 2, "disagree": 0}, "on_each_pair's_order": {"agree": 0, "disagree": 0, "too_close_to_tell": 1}, "mean_difference": -0.085, "mean_absolute_difference_as_percent_of_the_mean_size": 21.8, "mean_absolute_difference_in_changes_between_members_as_percent_of_their_mean_size": null}}}, {"quantity": "the reaction energy, in eV", "methods_and_checks": ["Plane-wave PAW DFT on slabs in the DFT code, with no zero-point terms. A learned potential proposed the structures, r²SCAN+rVV10 converged them, and any other method is a single point on those. This sort of step missed our check against measurements. Against 3 measured activation energies of hydrides' and HCl's sticking on Si(001) and Ge(001), with zero-point terms added and the lowest of our mechanisms for each, r²SCAN+rVV10 was off by 0.33 eV on average (98% of their mean size), and too low in each. On the same structures the error was 0.26 eV (77%) in HSE06-D3(BJ), 0.21 eV (62%) in rev-vdW-DF2, 0.19 eV (57%) in RPBE. An apparent activation energy of sticking is only a rough measure of the saddle's energy from the gas. RPBE has no dispersion term, so can put a state that dispersion binds, as it does a large adsorbed molecule, far too high. The methods' agreement is therefore also counted without it. A value “on a cluster” is a hybrid's on the slab, corrected to the named method on a cluster that is cut from it, and so isn't independent of that hybrid's."], "members": [{"member": "Ge, at two bonded surface atoms (bare Ge and bare Ge)", "r²SCAN+rVV10": -1.74, "HSE06-D3(BJ)": -1.92, "rev-vdW-DF2": -1.32, "RPBE": -0.66, "ωB97M-V on a cluster": -1.86}, {"member": "Si, at two bonded surface atoms (bare Si and bare Si)", "r²SCAN+rVV10": -2.45, "CCSD(T) on a cluster": -2.49, "HSE06-D3(BJ)": -2.58, "rev-vdW-DF2": -2.24, "RPBE": -1.54, "ωB97M-V on a cluster": -2.49}], "agreement": {"margin": 0.03, "all methods but RPBE and ωB97M-V on a cluster and CCSD(T) on a cluster": {"on_each_member's_sign": {"agree": 2, "disagree": 0}, "on_each_pair's_order": {"agree": 1, "disagree": 0}}, "all methods": {"on_each_member's_sign": {"agree": 2, "disagree": 0}, "on_each_pair's_order": {"agree": 1, "disagree": 0}}, "HSE06-D3(BJ) against r²SCAN+rVV10": {"on_each_member's_sign": {"agree": 2, "disagree": 0}, "on_each_pair's_order": {"agree": 1, "disagree": 0}, "mean_difference": -0.155, "mean_absolute_difference_as_percent_of_the_mean_size": 7.4, "mean_absolute_difference_in_changes_between_members_as_percent_of_their_mean_size": 7.0}, "rev-vdW-DF2 against r²SCAN+rVV10": {"on_each_member's_sign": {"agree": 2, "disagree": 0}, "on_each_pair's_order": {"agree": 1, "disagree": 0}, "mean_difference": 0.315, "mean_absolute_difference_as_percent_of_the_mean_size": 15.0, "mean_absolute_difference_in_changes_between_members_as_percent_of_their_mean_size": 29.6}, "RPBE against r²SCAN+rVV10": {"on_each_member's_sign": {"agree": 2, "disagree": 0}, "on_each_pair's_order": {"agree": 1, "disagree": 0}, "mean_difference": 0.995, "mean_absolute_difference_as_percent_of_the_mean_size": 47.5, "mean_absolute_difference_in_changes_between_members_as_percent_of_their_mean_size": 23.9}, "ωB97M-V on a cluster against r²SCAN+rVV10": {"on_each_member's_sign": {"agree": 2, "disagree": 0}, "on_each_pair's_order": {"agree": 1, "disagree": 0}, "mean_difference": -0.08, "mean_absolute_difference_as_percent_of_the_mean_size": 3.8, "mean_absolute_difference_in_changes_between_members_as_percent_of_their_mean_size": 11.3}}}]}